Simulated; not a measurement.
{"formula": "MgAl2H8", "space_group": "P-3m1", "property": "orbital make-up of the electronic states", "method": {"name": "r²SCAN+rVV10, with Löwdin's projections of the states", "program": "our DFT code", "known_error": "In our tests on 61 crystals, our DFT code and VASP agreed within 0.05 eV on a centre and 1 point on a share nine times in ten, but another choice of orbitals often changes a share by 10 to 60% of itself, and typically moves a centre by 0.1 eV, or by 0.3 for an early metal's d and 0.7 for a metal's p."}, "notes": ["Our DFT code projects the states on free atoms' orbitals, made orthogonal by Löwdin's method, and our own script averages over energy, so counts and shares are approximate.", "A shell's centre is the mean energy of the middle 80% of its filled states, over all its element's atoms, and its marks are the means around their 10% and 90% points. Its count includes its share of the bonds, so a formally empty shell has one too.", "Energies are from the valence-band top, and states are counted down to −12 eV, or −17 for Al 3p. A shell may have gaps between its marks, so its centre is a mean and needn't be a level. Weight in a distant band can pull a mark far out, and the centre too.", "The shares of the highest filled and the lowest empty state are means over any states that are degenerate with them. Those within 0.3 eV can differ, since a flatter band nearby can outweigh that state.", "The remaining notes are on the crystal's structure and ground state.", "The gap in r²SCAN+rVV10 is typically 20 to 30% too narrow, by our tests."], "caution": "Some of these results are doubtful; see the notes after them.", "structure": {"cell": {"a": 5.203, "c": 5.719}, "sites": [["Mg", "1a", 0, 0, 0], ["Al", "2d", "1/3", "2/3", 0.3024], ["H", "2d", "1/3", "2/3", 0.582], ["H", "6i", 0.1675, 0.8325, 0.1959]], "relaxed_in": "r²SCAN+rVV10", "starting_structure": "a calculated one from the Materials Project"}, "values": {"filled_shells": {"Al 3p": {"electrons_per_atom": 1.7, "centre_eV": -1.3, "lower_mark_eV": -3.3, "upper_mark_eV": -0.3}, "H 1s": {"electrons_per_atom": 1.3, "centre_eV": -1.77, "lower_mark_eV": -4.7, "upper_mark_eV": -0.3}}, "shares_within_0.3_eV_of_the_valence_band_top_percent": {"H 1s": 76, "Al 3p": 22, "the rest": 3}, "shares_within_0.3_eV_of_the_conduction_band_bottom_percent": {"Al 3p": 26, "H 1s": 5, "the rest": 69}, "shares_of_the_highest_filled_state_percent": {"H 1s": 77, "Al 3p": 21, "the rest": 2}, "shares_of_the_lowest_empty_state_percent": {"Al 3p": 14, "H 1s": 6, "the rest": 80}}, "ground_state": {"method": "r²SCAN+rVV10", "program": "our DFT code", "energy_above_hull_meV_per_atom": 56, "magnetic_order": "none"}, "notes_on_the_results": {"notes": ["The rest of the states lies in shells that aren't named, such as most elements' outer s, or in no orbital, as between the atoms. At the conduction-band bottom it is so large that the named shells are a poor description. Most metals' empty p shells aren't projected on, so their neighbours' counts and shares take in part of that weight."]}, "run_times": {"this_property": ["Our DFT code, r²SCAN+rVV10 single point with density of states (11 atoms, 180 k-points, 1,440-point k-mesh for the density of states): 7 s on 16 vCPUs (AMD EPYC)."]}}